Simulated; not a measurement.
{"material": "amorphous Hf₆₄Al₃₆ oxynitride with 12% N", "family": "amorphous high-κ oxides", "design": {"base": "Al", "second": "Hf", "second_percent": 64, "third": null, "third_percent": 0, "fourth": null, "fourth_percent": 0, "nitrogen": 12}, "nominal_atomic_percent": {"Al": 13.25, "Hf": 23.56, "N": 7.58, "O": 55.61}, "method": "One cell of this glass, which learned potentials quenched from the melt and DFT then relaxed. One cell's values scatter about the glass's. Springs kept the hot anions from pairing. So fast a quench leaves more disorder than a real glass has, and the composition may really crystallise or unmix. VASP then calculated the cells in r²SCAN+rVV10 at one k-point, without spin. A cell counts as relaxed if no force is over 0.15 eV/Å. A learned potential proposes how the ions follow a strain or a field, and directions in which it slides are pinned. That can leave one cell's modulus a fifth too high. The moduli are Voigt's averages, an upper bound. Neighbours are counted within 1.32 times the cation's usual distance to its three nearest anions, and their means are over the cations. The mean bond length averages each kind of bond's median. The formation energy is from the elements' crystals and molecules, whose runs had their own cutoff and k-meshes, with no correction. The electrons' responses are plain r²SCAN's. The spectrum is of independent electrons on a finer mesh, with the empty bands raised by HSE06's shift. Tauc's line is fitted where α is 30,000 to 200,000 per cm, and no gap is given where it ends well below the cells' lowest transitions. The index is at 633 nm, from ε∞ in a finite field, with that spectrum's dispersion.", "check_against_measurements": {"summary": "Against measurements on dense films and bulk glasses of oxides and oxynitrides, this method's mean error, and its root-mean-square error in a change, were: density 1% low and 5% (45 cases); Young's modulus 18% low and 21% (29 cases); index 1% high and 3% (34 cases); dielectric constant κ 3% low and 37% (76 cases); Tauc gap 13% low and 23% (31 cases, and 1 with no value). Over amorphous materials of all sorts, they were 1% high and 2% for 50 bond lengths, and 1% high and 13% for 53 coordination numbers. No formation energy or thermal conductivity was compared.", "properties": {"density": {"bar": "met", "least_change_taken_as_resolved": "12%"}, "Young's modulus": {"bar": "missed, with an error in a change of 21% (23% among films), against a bar of 11% and 64% for predicting no change", "least_change_taken_as_resolved": "26%"}, "refractive index": {"bar": "missed, with an error in a change of 4.1% among films, against a bar of 3.5% and 19% for predicting no change", "least_change_taken_as_resolved": "7%"}, "dielectric constant κ": {"bar": "missed, with an error in a change of 37% (45% among films), against a bar of 15% and 90% for predicting no change", "least_change_taken_as_resolved": "57%"}, "Tauc gap": {"bar": "missed, with an error in a change of 23%, against a bar of 9% and 39% for predicting no change", "least_change_taken_as_resolved": "26%"}, "mean bond length": {"bar": "missed, with an error in a change of 2.7% among films, against a bar of 2% and 22% for predicting no change", "least_change_taken_as_resolved": "4%"}, "mean coordination number": {"bar": "missed, with an error in a change of 13% (15% among films), against a bar of 10% and 69% for predicting no change", "least_change_taken_as_resolved": "17%"}}}, "atoms_in_the_cell": {"Al": 14, "Hf": 24, "N": 8, "O": 57}, "density_g_per_cm3": 8.01, "youngs_modulus_gpa": 160.433, "mean_coordination": 5.684, "mean_bond_length_angstrom": 2.04, "formation_energy_ev_per_atom": -3.286, "static_dielectric_constant": 18.203, "refractive_index": 2.087, "tauc_gap_ev": 4.53, "bulk_modulus_gpa": 126.373, "shear_modulus_gpa": 62.26, "electronic_dielectric_constant": 4.213, "hse06_gap_between_levels_at_gamma_ev": 4.635, "failures": [], "structure_from_the_learned_potential": {"cubic_cell_side_angstrom": 10.579, "positions_angstrom": {"Al": [[4.179, 8.066, 3.265], [4.401, 2.537, 4.251], [0.916, 2.945, 6.704], [0.338, 5.886, 6.818], [6.045, 3.37, 7.373], [0.676, 5.204, 10.092], [8.018, 5.724, 7.411], [0.72, 8.77, 6.851], [3.153, 7.027, 0.12], [3.782, 5.649, 4.759], [1.391, 7.672, 4.252], [1.576, 8.684, 1.526], [2.357, 9.299, 9.215], [2.844, 3.785, 0.943]], "Hf": [[1.358, 4.285, 4.095], [0.695, 1.778, 9.462], [1.184, 1.456, 1.956], [6.28, 5.157, 2.348], [4.315, 10.527, 1.09], [5.837, 0.52, 6.002], [7.058, 7.336, 4.576], [8.699, 3.441, 0.393], [3.58, 1.694, 7.781], [9.283, 0.085, 4.39], [6.95, 1.927, 2.786], [8.672, 3.898, 4.799], [6.156, 6.059, 9.576], [9.642, 6.699, 2.411], [3.165, 5.011, 8.045], [9.934, 7.664, 9.7], [2.222, 0.258, 4.924], [6.74, 8.28, 1.099], [8.233, 1.671, 7.941], [8.828, 0.236, 0.637], [4.029, 8.525, 6.307], [5.869, 10.087, 9.046], [5.58, 2.698, 10.316], [8.18, 9.027, 7.075]], "N": [[2.875, 8.74, 4.537], [0.363, 8.153, 2.816], [1.462, 8.088, 10.325], [9.941, 8.628, 7.982], [7.623, 7.05, 2.566], [4.519, 3.582, 8.556], [3.882, 10.566, 6.402], [6.02, 1.336, 7.909]], "O": [[4.469, 1.008, 9.798], [2.054, 0.413, 8.719], [9.22, 1.621, 9.758], [4.077, 6.421, 9.224], [8.235, 0.017, 2.594], [2.214, 2.256, 0.284], [3.376, 3.99, 4.499], [0.606, 7.317, 5.831], [6.528, 8.0, 9.612], [4.001, 9.153, 9.96], [7.367, 3.159, 9.134], [5.215, 9.103, 2.24], [1.558, 4.682, 6.396], [8.419, 6.269, 9.044], [9.859, 2.129, 1.591], [8.848, 8.68, 0.504], [5.449, 8.508, 4.782], [3.069, 7.639, 1.817], [0.432, 10.084, 5.748], [6.513, 10.198, 0.4], [4.931, 6.373, 3.618], [2.422, 10.272, 1.703], [0.505, 0.583, 3.607], [10.101, 5.987, 0.599], [4.903, 2.542, 6.05], [0.748, 6.017, 8.537], [2.188, 1.847, 6.195], [2.208, 6.125, 4.042], [2.337, 8.554, 7.578], [5.486, 6.658, 0.937], [9.39, 5.104, 6.531], [2.998, 1.537, 3.577], [6.983, 4.733, 0.382], [5.679, 3.472, 3.367], [10.269, 2.035, 7.587], [10.126, 5.296, 3.743], [1.969, 3.142, 8.304], [5.664, 1.041, 4.093], [5.98, 9.205, 7.183], [6.378, 5.165, 7.695], [8.07, 0.331, 6.209], [2.333, 5.259, 0.068], [8.403, 1.949, 4.232], [7.235, 5.327, 4.586], [7.373, 1.938, 0.769], [4.568, 4.046, 0.925], [8.47, 8.827, 4.902], [7.641, 3.132, 6.477], [7.93, 10.284, 8.769], [0.309, 0.201, 0.405], [0.053, 3.12, 5.091], [7.582, 7.184, 6.55], [8.024, 3.9, 2.478], [10.498, 3.687, 10.001], [5.116, 1.638, 1.583], [1.671, 3.582, 2.282], [3.883, 6.224, 6.43]]}}, "structure_relaxed_by_dft": {"cubic_cell_side_angstrom": 10.563, "positions_angstrom": {"Al": [[4.177, 8.09, 3.302], [4.385, 2.534, 4.236], [0.914, 2.938, 6.676], [0.333, 5.873, 6.799], [5.983, 3.358, 7.336], [0.675, 5.192, 10.047], [7.973, 5.628, 7.303], [0.702, 8.765, 6.855], [3.768, 7.269, 0.185], [3.765, 5.652, 4.799], [1.375, 7.648, 4.263], [1.578, 8.616, 1.515], [2.298, 9.244, 9.231], [2.869, 3.758, 0.85]], "Hf": [[1.385, 4.264, 4.057], [0.681, 1.772, 9.435], [1.178, 1.469, 1.946], [6.26, 5.148, 2.375], [4.289, 10.541, 1.124], [5.81, 0.517, 5.992], [7.018, 7.329, 4.577], [8.707, 3.474, 0.413], [3.53, 1.648, 7.779], [9.26, 0.09, 4.393], [6.932, 1.91, 2.784], [8.68, 3.894, 4.74], [6.294, 6.014, 9.514], [9.618, 6.688, 2.394], [3.134, 4.985, 8.18], [9.948, 7.659, 9.677], [2.197, 0.246, 4.909], [6.776, 8.309, 1.115], [8.215, 1.711, 7.937], [8.802, 0.255, 0.618], [4.012, 8.474, 6.342], [5.895, 10.066, 9.051], [5.57, 2.653, 10.27], [8.144, 9.0, 7.069]], "N": [[2.862, 8.719, 4.558], [0.365, 8.118, 2.819], [1.326, 8.139, 10.315], [9.895, 8.656, 7.978], [7.582, 7.033, 2.571], [4.484, 3.529, 8.558], [3.862, 10.539, 6.42], [6.019, 1.351, 7.918]], "O": [[4.46, 0.929, 9.787], [2.048, 0.375, 8.725], [9.183, 1.655, 9.747], [4.2, 6.428, 9.192], [8.207, 0.027, 2.582], [2.252, 2.189, 0.277], [3.384, 3.992, 4.508], [0.588, 7.315, 5.834], [6.573, 8.009, 9.615], [3.974, 9.03, 10.031], [7.334, 3.22, 9.165], [5.204, 9.099, 2.244], [1.557, 4.669, 6.42], [8.357, 6.192, 8.954], [9.847, 2.176, 1.61], [8.832, 8.666, 0.53], [5.427, 8.539, 4.799], [3.097, 7.637, 1.816], [0.422, 10.076, 5.745], [6.489, 10.214, 0.431], [4.923, 6.383, 3.642], [2.393, 10.235, 1.707], [0.491, 0.567, 3.586], [10.084, 5.939, 0.601], [4.909, 2.512, 6.023], [0.615, 6.063, 8.527], [2.179, 1.834, 6.168], [2.2, 6.11, 4.056], [2.315, 8.527, 7.586], [5.417, 6.721, 0.888], [9.386, 5.096, 6.439], [2.966, 1.552, 3.554], [7.064, 4.844, 0.458], [5.666, 3.463, 3.367], [10.241, 2.024, 7.554], [10.123, 5.275, 3.702], [1.944, 3.082, 8.282], [5.613, 1.025, 4.073], [5.958, 9.176, 7.203], [6.308, 5.147, 7.629], [8.046, 0.333, 6.227], [2.379, 5.04, 10.296], [8.361, 1.932, 4.257], [7.216, 5.315, 4.573], [7.365, 1.965, 0.777], [4.607, 4.055, 0.883], [8.429, 8.827, 4.9], [7.634, 3.185, 6.501], [7.918, 10.293, 8.788], [0.282, 0.259, 0.405], [0.07, 3.097, 5.05], [7.569, 7.149, 6.527], [8.004, 3.878, 2.524], [10.475, 3.674, 9.965], [5.103, 1.661, 1.576], [1.708, 3.638, 2.209], [3.846, 6.259, 6.454]]}}, "run_times": ["melt and quench on the learned potential PET-MAD-S 1.6 (with VASP's single points, to correct its pressure), 6 runs (98 to 103 atoms): 4,922 to 8,462 s each on 4 vCPUs (AMD EPYC).", "r²SCAN+rVV10 relaxation in VASP, 6 runs (98 to 103 atoms): 516 to 900 s each on 16 vCPUs (AMD EPYC, Intel Xeon).", "r²SCAN response to a field in VASP, 4 runs (98 to 103 atoms): 1,099 to 1,693 s each on 16 vCPUs (AMD EPYC).", "r²SCAN+rVV10 force constants in VASP, 4 runs (98 to 103 atoms): 774 to 934 s each on 16 vCPUs (AMD EPYC).", "r²SCAN+rVV10 elastic constants in VASP, 6 runs (98 to 103 atoms): 1,136 to 2,426 s each on 16 vCPUs (AMD EPYC, Intel Xeon).", "HSE06 levels in VASP, 4 runs (98 to 103 atoms): 194 to 375 s each on 16 vCPUs (AMD EPYC).", "r²SCAN optical spectrum in VASP, 4 runs (98 to 103 atoms): 675 to 806 s each on 16 vCPUs (AMD EPYC)."]}